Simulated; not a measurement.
{"material": "amorphous As₃₈Sb₉Se₄₅.₆S₇.₄", "family": "chalcogenide glasses", "design": {"Ge": 0, "As": 38, "Sb": 9, "Si": 0, "Ga": 0, "chalcogens": {"Se": 86, "S": 14}}, "nominal_atomic_percent": {"As": 38, "Sb": 9, "Se": 45.58, "S": 7.42}, "method": "A learned potential (a NEP fitted to r²SCAN-D3) cooled 16 melts of about 400 atoms from 1400 K at 0.5 K/ps in LAMMPS. The melts were cooled under 0.1 GPa, which was then released. The densities and neighbours are the potential's, at 300 K, over the 16 that stayed amorphous. The mean coordination counts an atom's neighbours, which lie within 1.18 times the sum of the covalent radii. The neighbours are counted in the same way. The rest are means over small cells, which the potential quenched faster. r²SCAN-D3 in the DFT code relaxed the atoms without spin, in a cell whose volume the potential had set, and HSE06 was run on the result. A gap lies between a cell's highest filled and lowest empty levels at Γ. The gap without tail states leaves about four orbitals per hundred atoms out of each band. The formation energy is from the elements' crystals, with no correction. The quench is many orders of magnitude faster than any real melt's, and the glass has no hydrogen or pores, so a deposited film may be denser or lighter. This composition may crystallise or unmix when it is really melted. In tests r²SCAN-D3 lowered the potential's resting cells by 20 to 75 meV/atom, so the potential's structures are approximate. No glass with Sb and without Ge was compared with measurements. In such selenides this potential has given Sb four Se at 2.72 Å, where measured Ge–Ga–Sb–Se glasses have three at 2.58 Å, so this network may be its artefact.", "check_against_measurements": {"summary": "This method's density was compared with 44 bulk chalcogenide glasses. It was 5% low on average and 12% low at worst, and a change between any two was off by 4.4% (root mean square). Between like glasses of one series it did no better than keeping the volume of an atom constant. The error follows the composition, for a reason that is unchecked. Ge–As–Se glasses with at most 25% Ge and at least 60% Se were 6 to 10% too light and GeS₂ 12%, while selenides with 33 to 40% Ge were within 2%, glasses with Ga within about 3%, and tellurides 0 to 5% too light. The number density is the same quantity over the known mean mass, so it has the same errors. No deposited film was compared, and nor was any gap, formation energy or coordination number.", "properties": {"density": {"bar": "met", "least_change_taken_as_resolved": "13%"}, "number density": {"bar": "met", "least_change_taken_as_resolved": "13%"}}}, "density_g_per_cm3": {"mean": 4.307, "standard_error": 0.011}, "atoms_per_nm3": {"mean": 33.339, "standard_error": 0.09}, "mean_coordination": {"mean": 2.497, "standard_error": 0.003}, "formation_energy_ev_per_atom": {"mean": -0.052, "standard_error": 0.005}, "r2scan_gap_ev": {"mean": 0.92, "standard_error": 0.077}, "r2scan_gap_without_tail_states_ev": {"mean": 1.648, "standard_error": 0.04}, "hse06_gap_ev": {"mean": 1.313, "standard_error": 0.093}, "hse06_gap_without_tail_states_ev": {"mean": 2.105, "standard_error": 0.045}, "each_glass_density_g_per_cm3": [4.31, 4.326, 4.313, 4.372, 4.309, 4.243, 4.287, 4.346, 4.354, 4.269, 4.395, 4.308, 4.229, 4.317, 4.277, 4.258], "neighbours": {"As": {"As": {"number": 0.875, "distance_angstrom": 2.523}, "Sb": {"number": 0.023, "distance_angstrom": 2.767}, "S": {"number": 0.259, "distance_angstrom": 2.281}, "Se": {"number": 1.847, "distance_angstrom": 2.431}}, "Sb": {"As": {"number": 0.097, "distance_angstrom": 2.767}, "S": {"number": 0.568, "distance_angstrom": 2.497}, "Se": {"number": 2.451, "distance_angstrom": 2.649}}, "S": {"As": {"number": 1.326, "distance_angstrom": 2.281}, "Sb": {"number": 0.688, "distance_angstrom": 2.497}, "Se": {"number": 0.002, "distance_angstrom": 2.199}}, "Se": {"As": {"number": 1.54, "distance_angstrom": 2.431}, "Sb": {"number": 0.484, "distance_angstrom": 2.649}, "S": {"number": 0.0, "distance_angstrom": 2.199}, "Se": {"number": 0.005, "distance_angstrom": 2.356}}}, "small_cells": {"asked": 6, "relaxed": 6, "with_hse06": 6, "whose_relaxation_ended_early": 0, "with_crystalline_order": 0}, "run_times": ["a learned potential's quench at 0.5 K/ps in LAMMPS, 4 melts to a run, 4 runs (399 to 401 atoms): 4,556 to 6,915 s each on 4 vCPUs (AMD EPYC, Intel Xeon).", "a learned potential's quench of 6 small cells in LAMMPS (81 atoms): 207 s on 4 vCPUs (AMD EPYC).", "r²SCAN-D3 relaxation, 6 runs (80 to 81 atoms): 116 to 1,014 s each on 16 vCPUs (AMD EPYC, Intel Xeon).", "r²SCAN-D3 single point, 6 runs (80 to 81 atoms): 10 to 24 s each on 16 vCPUs (AMD EPYC, Intel Xeon).", "HSE06 single point, 6 runs (80 to 81 atoms): 29 to 90 s each on 16 vCPUs (AMD EPYC, Intel Xeon)."]}